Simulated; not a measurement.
{"formula": "Cs2O2", "space_group": "Immm", "property": "point defect", "of": {"defect": "S on O's site"}, "method": {"name": "HSE06 supercell at one k-point, with the atoms held where r²SCAN+rVV10 left them after a search in PBEsol, and corrected for its size", "program": "VASP 6.6.1, with our DFT code for the band gap and the permittivities, and pydefect 0.10.1 for the correction"}, "notes": ["Charges from +2 to −2 were calculated, in a supercell of 48 atoms whose images lie 9.8 Å apart. There, at one mean-value k-point, away from Γ, VASP relaxed 16 defect structures with PBEsol, and then, with r²SCAN+rVV10, the best at each charge that the defect held. A relaxation stops, often at its first step in the second functional, once it is predicted to gain under 4 meV more in the first or 8 meV in the second, and that gain is counted. One that runs out of steps may have up to 50 meV left. The size correction (after Kumagai and Oba) uses a static permittivity of 6.7 to 7.4 by axis.", "An electron that might trap itself beside it wasn't sought.", "The remaining notes are on the crystal's structure and ground state.", "The gap in r²SCAN+rVV10 is typically 20 to 30% too narrow, by our tests."], "caution": "Some of these results are doubtful; see the notes after them.", "values": {"stable_charges": null, "transition_levels": null}, "structure": {"cell": {"a": 4.258, "b": 6.384, "c": 7.483}, "sites": [["Cs", "4i", 0, 0, 0.2517], ["O", "4g", 0, 0.383, 0]], "relaxed_in": "r²SCAN+rVV10", "starting_structure": "a measured one from the Crystallography Open Database"}, "ground_state": {"method": "r²SCAN+rVV10", "program": "our DFT code", "energy_above_hull_meV_per_atom": 0, "magnetic_order": "none"}, "notes_on_the_results": {"notes": ["VASP then ran HSE06 on four of the defect's structures and on the perfect cell, with the atoms held. Those are the states that were stable in r²SCAN or might become so, and the hybrid hasn't tested any other charge. The valence-band top is the perfect cell's highest level, moved by r²SCAN's step from its k-point to the true top, and the gap of 3.2 eV is HSE06's by our DFT code.", "Its levels in HSE06 aren't settled, since the study in r²SCAN, with self-interaction taken out, traps a hole on it, and the hybrid binds it less than that study does, and by under 0.6 eV if at all, on a structure from that study.", "Counting from the valence-band top, the study from r²SCAN+rVV10's energies, in the same gap, has (+1/0) at 0.47 eV; (0/−2) at 2.67 eV. That study's energy at a charge of +1 isn't plain r²SCAN's, whose self-interaction tends to spread a carrier. The trapped hole's energy is taken from its orbital, as calculated in the same structure without that carrier. Not all of that study's levels are settled.", "These further numbers aren't settled. By HSE06's own states, at +1, 0, −1 and −2, (+1/0) lies 0.04 eV inside the valence band, and (0/−2) lies 0.44 eV below the conduction-band bottom."], "on_the_method": {"known_error": "This sort of defect wasn't checked systematically, but donors' levels deeper than 0.1 eV were 0.3 eV from measured ones on average, and anion vacancies' 0.5 eV."}}, "run_times": {"this_property": ["Our DFT code, r²SCAN single point, 2 runs (4 atoms): 4 s (96 k-points) and 6 s (360 k-points) on 4 vCPUs (AMD EPYC).", "Our DFT code, r²SCAN single point with band energies, 3 runs (4 atoms, 96 k-points): from 4 s (bands at 15 k-points) to 7 s (bands at 126 k-points) on 4 vCPUs (AMD EPYC), summing to 15 s.", "Our DFT code, HSE06 single point with band energies (4 atoms, 108 k-points, bands at 2 k-points): 27 s on 16 vCPUs (Intel Xeon).", "Our DFT code, r²SCAN single point with band energies (4 atoms, 192 k-points, bands at 4 k-points): 3 s on 4 vCPUs (AMD EPYC 9R45).", "Our DFT code, r²SCAN DFPT Γ-point phonons, permittivity and Born charges with their ground state (4 atoms, 160 k-points, further k-points of its own for the field's response): 28 s on 4 vCPUs (Intel Xeon 6975P-C).", "pydefect, finite-size charge corrections, 24 runs: 1 to 4 s each on 4 vCPUs (AMD EPYC), summing to 58 s.", "Its runs, timed or not, include those on the perfect crystal, and the semilocal search for the defect's structures."]}}